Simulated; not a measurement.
{"step": "CH3NCH2* → CH3NCH* + H*", "face": "Mo(110)", "about": "Part of a network of reactions for the thermal atomic layer deposition of Mo on itself. The slab was cut from the crystal at rev-vdW-DF2's lattice (a = 3.149 Å), and is 6.7 Å thick, with its lowest 50% of atoms held. In rev-vdW-DF2's tests of this slab with Cl, CO and an adatom, a finer k-mesh than the energies' moved an energy of adsorption by up to 0.03 eV (1.5%), a wider cell (where the site was the same) by 0.02 eV (0.8%), and more held layers by 0.02 eV (0.9%), where the percentages are of those energies' mean size. ", "method": "Plane-wave PAW DFT in our DFT code. rev-vdW-DF2 made the structures and vibrations, from starts that learned potentials proposed, and r²SCAN+rVV10, optB88-vdW and RPBE are single points on those structures. optB88-vdW is close kin to rev-vdW-DF2, so their agreement shows little, and RPBE has no dispersion, so it binds large fragments too weakly. A star marks what is adsorbed. Each fragment is alone in its cell on a clean face, where a film that grows is crowded and rough. Energies are electronic, with no zero-point energy unless they say so. The slab is Mo64, with its lowest 32 atoms held, in a cell of 1.12 nm² by 22.5 Å, with a dipole correction. Its k-mesh is 2×2 shifted for structures and 3×3 for energies, which are extrapolated from a Gaussian smearing of 0.2 eV. Each energy had a search for lower electronic states. rev-vdW-DF2's also tested for a magnet, and the other methods have spin only where it found one. Wavenumbers are with the slab held still, so by the reduced mass the stretch of a bond to one of its atoms is too low, by up to about half where that atom is much the lighter. Reactants and products are each at their lowest found, and apart, from runs that aren't among those timed here. Free molecules and solids were relaxed in rev-vdW-DF2 too, in cells and meshes of their own, and each method has one cutoff for them and the slab. Atoms count as bonded within 1.22 times the sum of their covalent radii plus 0.1 Å, and hollows of different stacking aren't told apart.", "search": "The learned potential PET-MAD began 18 scans and 40 guesses with the bonds half made, and refined the lowest, which it also tried at 24 other places. DFT tried 3 of the lowest paths, and a lower one may exist. Moves between sites and conformers are taken to be faster than the step. One calculator jumped between all these structures, which is the likely cause of any warning on its trajectory's energy.", "known_errors": ["Against 15 barriers of small molecules on Ru, Rh, Ir and NiAl, derived from measurements (three are those of functionals that match molecular beams, one of them RPBE), the mean absolute error was 0.41 eV (46% of the mean size) in rev-vdW-DF2, 0.50 (55%) in r²SCAN+rVV10, 0.35 (39%) in optB88-vdW and 0.16 (18%) in RPBE. On average rev-vdW-DF2 put the 7 from the gas 0.56 eV (77%) too low, the 5 splittings on the surface 0.29 eV (31%) too low and the 3 recombinations 0.28 eV (22%) too high. In rev-vdW-DF2, 29 differences between them of over 0.2 eV (0.87 on average) were 58% off, and 86% had the right sign. So rev-vdW-DF2 missed our pass mark (0.2 eV and 25%, with differences under 50% off and 85% right in sign). RPBE met it. Trends between faces are barely tested. No measured case had a halogen, a precursor or a large ligand, or was on Mo or a silicide.", "A random 162 steps were searched again on PET-MAD alone, about three times as hard and from another seed. In rev-vdW-DF2 its top was over 0.1 eV lower (about 14% of a typical barrier) in 24, and that much higher in 11. Only 10 of the lower ones were converged saddles that lead to the products, and those were at most 0.5 eV lower.", "As a test of the program alone, VASP made r²SCAN+rVV10 single points on the same structures for 1099 steps of smaller fragments without spin. Its barriers differed from our DFT code's by a mean 0.004 eV (0.6% of their mean size), and by at most 0.03."], "outcome": "The top is a saddle that was converged on DFT's forces, with a negative curvature along its mode. DFT relaxations from its two sides gave the structures before and after it. Those could stop at 0.05 eV/Å, so either may be a shelf and no true minimum.", "top_above_the_reactants_eV": {"rev-vdW-DF2": 0.35, "r²SCAN+rVV10": 0.35, "optB88-vdW": 0.38, "RPBE": 0.38, "range": "0.03 eV, 8% of their mean size (0.03 eV without RPBE)"}, "top_above_the_free_molecule_eV": {"rev-vdW-DF2": -2.31, "r²SCAN+rVV10": -2.57, "optB88-vdW": -2.21, "RPBE": -1.22, "range": "1.35 eV, 65% of their mean size (0.36 eV without RPBE)", "signs": "agree"}, "reaction_energy_eV": {"rev-vdW-DF2": -0.65, "r²SCAN+rVV10": -0.75, "optB88-vdW": -0.62, "RPBE": -0.59, "range": "0.16 eV, 25% of their mean size (0.13 eV without RPBE)", "signs": "agree"}, "rates": {"about": "By transition-state theory, at kT/h over the highest in free energy of the top and the two sides, with no tunnelling, diffusion or count of equivalent paths. Where two fragments meet, a constant is per site, and is to be multiplied by both coverages. The adsorbate's atoms vibrate harmonically on a rigid slab, with imaginary modes and those under 50 cm⁻¹ raised to that, which understates the entropy of what is loosely bound.", "°C": [200, 300, 400], "forward": {"rev-vdW-DF2_zero_point_change_to_the_top_eV": -0.12, "rev-vdW-DF2_prefactor_over_the_top_at_300_°C_per_s": "1.5e+13", "log10_rate_constant_per_s": {"rev-vdW-DF2": [10.7, 11.2, 11.5], "r²SCAN+rVV10": [10.7, 11.2, 11.5], "optB88-vdW": [10.4, 10.9, 11.3], "RPBE": [10.4, 10.9, 11.3], "range": [0.3, 0.3, 0.2], "range_without_RPBE": [0.3, 0.3, 0.2]}}, "backward": {"rev-vdW-DF2_zero_point_change_to_the_top_eV": -0.02, "rev-vdW-DF2_prefactor_over_the_top_at_300_°C_per_s": "1.2e+13", "log10_rate_constant_per_s": {"rev-vdW-DF2": [2.6, 4.5, 5.8], "r²SCAN+rVV10": [1.5, 3.6, 5.0], "optB88-vdW": [2.7, 4.5, 5.8], "RPBE": [2.9, 4.7, 6.0], "range": [1.4, 1.1, 1.0], "range_without_RPBE": [1.2, 0.9, 0.8]}}, "from_the_gas": {"about": "Of an ideal gas that is trapped at every collision, and then either leaves or takes this step, on 15 sites a nm².", "collisions_per_site_and_s_at_10_Pa": [12000.0, 11000.0, 10000.0], "log10_chance_per_collision": {"rev-vdW-DF2": [0.0, 0.0, 0.0], "r²SCAN+rVV10": [0.0, 0.0, 0.0], "optB88-vdW": [0.0, 0.0, 0.0], "RPBE": [0.0, 0.0, 0.0], "range": [0.0, 0.0, 0.0], "range_without_RPBE": [0.0, 0.0, 0.0]}}}, "in_rev-vdW-DF2": {"apart": {"CH3NCH2*": "C to 3 Mo; H to 1 Mo; N to 2 Mo", "CH3NCH*": "C to 3 Mo; N to 3 Mo", "H*": "H to 3 Mo"}, "along_the_path": {"before": {"eV_against_the_top_on_the_structures_mesh": -0.33, "parting_C1–H3_Å": 1.16, "bonded": "C to 3 Mo; H to 1 Mo; N to 2 Mo"}, "top": {"eV_against_the_top_on_the_structures_mesh": 0.0, "parting_C1–H3_Å": 1.55, "bonded": "C to 3 Mo; H to 1 Mo; N to 3 Mo"}, "after": {"eV_against_the_top_on_the_structures_mesh": -1.04, "parting_C1–H3_Å": 3.23, "bonded": "C to 3 Mo; H to 3 Mo; N to 3 Mo"}}, "at_the_top": {"bonds_to_the_slab_Å": {"C1–Mo(s)": [2.21, 2.29, 2.45], "H3–Mo(s)": [1.81], "N4–Mo(s)": [2.18, 2.21, 2.63]}, "own_bonds_Å": {"C1–H2": 1.1, "C1–N4": 1.42, "N4–C5": 1.47, "C5–H6": 1.1, "C5–H7": 1.1, "C5–H8": 1.1}, "bader_charge_e": -1.02, "bader_charges_e": {"C1": -0.16, "H2": 0.06, "H3": -0.17, "N4": -1.13, "C5": 0.3, "H6": 0.03, "H7": 0.02, "H8": 0.02}, "work_function_eV": {"clean": 4.84, "with_it": 4.27}, "d_band_centre_of_the_bonded_atoms_when_clean_eV": -0.21, "largest_move_of_a_slab_atom_Å": 0.13, "wavenumbers_cm-1": "875i 76 157 183 233 301 357 368 566 589 841 937 1068 1082 1116 1203 1383 1423 1429 1644 2913 2953 2980 3018", "structure_Å": "C1 0.00 0.00 1.61; H2 -0.38 0.42 2.56; H3 -0.93 -1.23 1.77; N4 1.38 -0.36 1.65; C5 1.97 -0.48 3.00; H6 1.51 -1.34 3.53; H7 1.79 0.44 3.57; H8 3.05 -0.65 2.91; Mo(s) -1.19 1.13 0.01; Mo(s) -0.37 -1.54 0.08; Mo(s) 1.52 1.13 0.07; Mo(s) 2.42 -1.49 0.07"}}, "notes": ["No barrier was sought between the gas and its adsorbed state."], "run_times": ["a search for a fragment's poses with the learned potential PET-MAD (72 atoms): 94 s on 16 vCPUs (AMD EPYC).", "a search for a step's saddles with the learned potential PET-MAD (72 atoms): 482 s on 16 vCPUs (AMD EPYC).", "rev-vdW-DF2 search for a saddle and its ends in our DFT code, with the learned potential PET-MAD choosing the steps (72 atoms): 748 s on 16 vCPUs (AMD EPYC).", "rev-vdW-DF2 relaxation of a slab in our DFT code (64 atoms): 29 s on 16 vCPUs (AMD EPYC).", "rev-vdW-DF2 single point on a slab in our DFT code, with a search for lower electronic states, 3 runs (64 to 72 atoms): 19 to 242 s each on 16 vCPUs (AMD EPYC).", "r²SCAN+rVV10 single point on a slab in our DFT code, with a search for lower electronic states, 2 runs (64 to 72 atoms): 108 to 123 s each on 16 vCPUs (AMD EPYC).", "optB88-vdW single point on a slab in our DFT code, with a search for lower electronic states, 2 runs (64 to 72 atoms): 37 to 42 s each on 16 vCPUs (AMD EPYC).", "RPBE single point on a slab in our DFT code, with a search for lower electronic states, 2 runs (64 to 72 atoms): 32 to 33 s each on 16 vCPUs (AMD EPYC).", "rev-vdW-DF2 force constants of an adsorbate by finite differences in our DFT code, 2 runs (72 atoms): 253 to 292 s each on 16 vCPUs (AMD EPYC)."]}